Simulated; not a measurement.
{"formula": "Tl3Cu2CdF9", "space_group": "P-3m1", "property": "relaxed structure and formation energy", "method": {"name": "r²SCAN", "program": "our DFT code", "known_error": "On oxides and halides in our tests, it missed measured formation enthalpies by 0.07 eV per atom and volumes by 1% on average. Its competing phases and elements may have used any of our builds. Put on one zero, their energies agreed within 0.13 meV per atom in nine of ten, but about one magnetic run in fifty ended in another state."}, "notes": ["A learned potential took the relaxation's first steps, and DFT finished it. No distortion of lower symmetry was looked for, except any that an order of spins or orbitals brings, so the crystal may be unstable against one.", "The values with spin–orbit coupling rest on a further run, with no atom moved and the spins started along c. All the others leave it out. In our tests on six compounds, our DFT code and VASP differed by 0.01 eV per atom on average in the coupling's effect on the formation energy.", "The hull is built from a list of measured and predicted phases of these elements, in the same method. Most of those were relaxed by a learned potential and then loosely by DFT, which in a few left the potential's cell as it was.", "In our tests the cohesive energies of 22 transition metals missed by 0.4 eV per atom on average, and a compound carries its elements' errors in proportion.", "Without spin–orbit coupling, which lowers free atoms of Tl, Pb, Bi and Po, the cohesive energy is too high.", "The states at the Fermi level are averaged over about 0.1 eV.", "A label such as Tl1 counts that element's sites, in the structure's order.", "The formation energy is relative to hcp Tl, fcc Cu, hcp Cd and F₂ molecules.", "Our list of phases has no other structure of this formula, so none was compared.", "Without a U, r²SCAN can turn an insulating oxide or halide with moments into a metal.", "r²SCAN can give a metal moments that are too large, or that the real one lacks, and can choose the wrong order."], "caution": "Some of these results are doubtful; see the notes after them.", "values": {"formation_energy_eV_per_atom": -1.998, "energy_above_hull_meV_per_atom": 30, "cohesive_energy_eV_per_atom": 3.53, "band_gap_eV": 0.0, "states_at_fermi_level_per_eV_per_atom": 0.11, "unenhanced_sommerfeld_coefficient_mJ_per_K2_per_mol_of_atoms": 0.27, "density_g_per_cm3": 7.72, "volume_Å3_per_atom": 14.68, "magnetic_order": "ferromagnetic", "kind_of_order_is_decided_in_this_method": false, "net_moment_μB_per_formula_unit": 2.0, "formation_energy_with_spin_orbit_eV_per_atom": -1.958, "band_gap_with_spin_orbit_eV": 0.0, "states_at_fermi_level_with_spin_orbit_per_eV_per_atom": 0.12, "dimensions_of_bonding": 3, "is_polar": false, "nearest_neighbours_Å": {"Cu–F": 2.02, "Cd–F": 2.22, "Tl–F": 2.92}, "neighbours": {"Tl1": "12 F (6 at 2.92 and 6 at 2.96 Å) [TlF₁₂ cuboctahedron]", "Tl2": "12 F (3 at 2.95, 6 at 2.96 and 3 at 3.03 Å) [TlF₁₂ cuboctahedron]", "Cu": "6 F (3 at 2.02 and 3 at 2.04 Å) [CuF₆ octahedron]", "Cd": "6 F at 2.22 Å [CdF₆ octahedron]", "F1": "2 Cu at 2.04 Å (180° apart) and 4 Tl (2 at 2.95 and 2 at 2.96 Å)", "F2": "1 Cu at 2.02 Å, 1 Cd at 2.22 Å (Cu–F–Cd 180°) and 4 Tl (1 at 2.92, 2 at 2.96 and 1 at 3.03 Å)"}, "shortest_distances_of_other_pairs_Å": {"Tl–Cu": 3.53, "Tl–Cd": 3.63}, "lowest_mixture_of_other_formulas": [{"formula": "Tl2CuF4", "space_group": "Cmce", "share_of_atoms": 0.467, "formation_energy_eV_per_atom": -1.911, "structure_is_from": "our own calculations"}, {"formula": "TlCuF3", "space_group": "I4/mcm", "share_of_atoms": 0.333, "formation_energy_eV_per_atom": -1.91, "structure_is_from": "our own calculations"}, {"formula": "CdF2", "space_group": "Fm-3m", "share_of_atoms": 0.2, "formation_energy_eV_per_atom": -2.495, "structure_is_from": "the Materials Project"}], "energy_above_that_mixture_meV_per_atom": 30}, "structure": {"cell": {"a": 5.911, "c": 7.277}, "sites": [["Tl", "1a", 0, 0, 0], ["Tl", "2d", "1/3", "2/3", 0.3312], ["Cu", "2d", "1/3", "2/3", 0.8466], ["Cd", "1b", 0, 0, 0.5], ["F", "3e", 0.5, 0, 0], ["F", "6i", 0.1745, 0.8255, 0.6818]], "relaxed_in": "r²SCAN", "before_relaxation": {"source": "a calculated one from the Alexandria database", "space_group": "P-3m1", "cell": {"a": 6.017, "c": 7.396}, "sites": [["Tl", "1a", 0, 0, 0], ["Tl", "2d", "1/3", "2/3", 0.3296], ["Cu", "2d", "1/3", "2/3", 0.8454], ["Cd", "1b", 0, 0, 0.5], ["F", "3e", 0.5, 0, 0], ["F", "6i", 0.1744, 0.8256, 0.6814]]}}, "notes_on_the_results": {"notes": ["Through its 12 F, Tl1 shares faces with 6 Tl, 6 Cu and 2 Cd, and corners with 12 Tl. Through its 12 F, Tl2 shares faces with 6 Tl, 5 Cu and 3 Cd, and corners with 12 Tl. Through its 6 F, Cu shares faces with 8 Tl, and corners with 3 Cu (Cu–F–Cu 180°) and 3 Cd. Through its 6 F, Cd shares faces with 8 Tl, and corners with 6 Cu.", "The magnetic order is undecided, since the lowest states are too close to rank with confidence.", "The Cu ions lie on a symmetry axis and, by a rough count from the net moment, may have their d level partly filled, and no run started from a Jahn–Teller distortion that alternates from ion to ion. So r²SCAN could have missed a gap that needs such a distortion, or an order of the orbitals or charges.", "It has no gap, as the valence and conduction bands overlap, by at least 0.26 eV.", "With spin–orbit coupling it has no gap, as the valence and conduction bands, of both spins together, overlap by at least 0.26 eV. Without it there is none, as they overlap by at least 0.26 eV. The two overlaps come from different k-points, so a change in them needn't all be the coupling's."]}, "run_times": {"relaxation_and_ground_state": ["The learned potential PET-MAD, first guess at the structure, which DFT may not use (15 atoms): 14 s on 4 vCPUs (Intel Xeon).", "Our DFT code, r²SCAN single point, 4 runs (15 atoms): from 13 s (144 k-points, light settings) to 28 s (144 k-points, spin-polarised, light settings) on 4 vCPUs (Intel Xeon), summing to 92 s.", "Our DFT code, r²SCAN single point, 8 runs (spin-polarised, light settings): from 5 s (30 atoms, 72 k-points) to 81 s (60 atoms, 96 k-points) on 16 vCPUs, summing to 3.3 min.", "Our DFT code, r²SCAN relaxation, 6 runs (spin-polarised): from 19 s (15 atoms, 525 k-points, 2 steps) to 4.1 min (60 atoms, 144 k-points, 2 steps) on 16 vCPUs, summing to 8.3 min.", "Our DFT code, r²SCAN single point with band energies, 4 runs (15 atoms, 576 k-points, spin-polarised): from 8 s (bands at 15 k-points) to 52 s (bands at 117 k-points) on 16 vCPUs, summing to 91 s.", "Our DFT code, r²SCAN single point with density of states (15 atoms, 100 k-points, 800-point k-mesh for the density of states, spin-polarised): 27 s on 16 vCPUs (Intel Xeon).", "Our DFT code, r²SCAN+SOC single point with density of states (15 atoms, 100 k-points, 800-point k-mesh for the density of states): 74 s on 16 vCPUs (AMD EPYC).", "Our DFT code, r²SCAN+SOC single point with band energies (15 atoms, 100 k-points, bands at 13 k-points): 27 s on 16 vCPUs (Intel Xeon).", "Together these used 4.2 vCPU-hours."]}}